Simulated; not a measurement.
{"formula": "C3H5N5O3Zn", "space_group": "Cc", "property": "large polarons", "method": {"name": "r²SCAN+rVV10, by Fröhlich's model and Feynman's solution of it, from the band masses, the Born charges and the vibrations at Γ, with the response to a field in r²SCAN", "program": "dft", "known_error": "In our tests on six simple semiconductors and halides, the electrons' coupling lay within 20% of the value that follows from measurements in five (listed by Devreese, arXiv:cond-mat/0004497) and was half of it in CuCl (whose measured phonon we took from memory), and holes, edges of d or f bands and compounds of Pb, Bi or Po weren't tested."}, "notes": ["Masses are in electron masses, at the polar phonons' energy from each band edge, and α is the Fröhlich coupling. The model leaves out short-range forces, which can trap a carrier whatever its α.", "Here k is in the reciprocal vectors of the cell that is given.", "The remaining notes are on the crystal's structure and ground state.", "The gap in r²SCAN+rVV10 is typically 20 to 30% too narrow, by our tests."], "caution": "Some of these results are doubtful; see the notes after them.", "values": {"electron_frohlich_coupling": 4.72, "electron_polaron_binding_meV": 240, "electron_polaron_mass_m_e": 8.3, "hole_frohlich_coupling": 11.2, "hole_polaron_binding_meV": null, "hole_polaron_mass_m_e": null, "mean_longitudinal_polar_phonon_meV": 47}, "structure": {"cell": {"a": 9.452, "b": 9.374, "c": 7.844, "beta": 113.2}, "sites": [["Zn", "4a", 0.0001, 0.0876, -0.0004], ["C", "4a", 0.0308, 0.3573, 0.8279], ["C", "4a", 0.2758, 0.2197, 0.2597], ["C", "4a", 0.3125, 0.0143, 0.6742], ["O", "4a", 0.1713, 0.3396, 0.89], ["O", "4a", 0.1874, 0.3143, 0.2716], ["O", "4a", 0.2642, 0.1327, 0.6071], ["N", "4a", 0.2169, 0.0934, 0.175], ["N", "4a", 0.3651, 0.4183, 0.6506], ["N", "4a", 0.4309, 0.2451, 0.3338], ["N", "4a", 0.4461, 0.4035, 0.8494], ["N", "4a", 0.4678, 0.0137, 0.2503], ["H", "4a", 0.0417, 0.4348, 0.2476], ["H", "4a", 0.0444, 0.1535, 0.3749], ["H", "4a", 0.2961, 0.3303, 0.6046], ["H", "4a", 0.2962, 0.4936, 0.125], ["H", "4a", 0.3753, 0.347, 0.8951]], "relaxed_in": "r²SCAN+rVV10", "starting_structure": "a measured one from the Crystallography Open Database"}, "ground_state": {"method": "r²SCAN+rVV10", "program": "dft", "energy_above_hull_meV_per_atom": 60, "magnetic_order": "none"}, "notes_on_the_results": {"notes": ["ε∞ is 2.79 and ε₀ is 5.16, and 1/ε∞ − 1/ε₀, as a mean over directions, is 0.166. The longitudinal polar modes that screen most lie between 12 and 210 meV. One mean stands for them only roughly.", "Electrons, at the zone-boundary point k = (0, 1, 0): the conductivity mass is 2.3, and α uses ⟨√m⟩² = 2.1. Summed over the polar modes, α is 4.72, and with a mean phonon of 47 meV the length √(ħ/2mω) is 6.1 Å. The polaron is bound by 240 meV, and its mass is 8.3.", "Holes, at the zone-boundary point k = (1, 0, −0.5): the conductivity mass is 10, and α uses ⟨√m⟩² = 11, over 2 bands. Summed over the polar modes, α is 11.21, and with a mean phonon of 46 meV the length √(ħ/2mω) is 2.7 Å. The polaron is bound by 745 meV, and its mass is 2700. With the band's anisotropy, the coupling adds to the polaron's mass, to first order, as α = 13.76 would in a round band. The bands' mixing, which is left out, would make the polaron heavier. By direction and band, the masses run from about 2.3 to 130 or more, so one mass stands for them only roughly. The polaron's binding and mass count as no value, since so strongly coupled a carrier may well trap itself and hop, which a large polaron's model doesn't describe. Many carriers would lie further from the edge than the band was followed, so the conductivity mass and the polaron's mass are rough. At the zone-boundary point k = (0, 1, 0) the valence bands are within 0.03 eV of this edge, which a parabola with that conductivity mass wouldn't be, so the holes' values are rough.", "Each band within 0.12 eV of an edge is calculated out to 0.4 Å⁻¹ from it, and interpolated smoothly between the calculated directions. The conductivity mass is from the carriers' mean squared speed in those bands, by Boltzmann's weights. Their kT is set to two fifths of the phonons' energy, so that a parabolic band's current would be carried at that energy.", "For the coupling and the range of masses, a band is taken as a parabola in each direction, which understates α and the polaron's mass where it flattens further out. Where it doesn't reach the phonons' energy, the parabola is fitted where it comes nearest to that, and is rough. In the coupling, a split-off band counts by its Boltzmann factor at 300 K, or is left out if it's over 0.04 eV away and flat in some direction. A polaron's mass is the conductivity mass times the factor that Feynman's whole solution gives for the ellipsoid that best fits its band.", "The lowest vibration at Γ, at 31 cm⁻¹, is too near zero to tell whether the crystal would distort."]}, "run_times": {"this_property": ["r²SCAN+rVV10 finite-difference Γ-point phonons with their ground state (34 atoms, 36 k-points): 6.0 min on 16 vCPUs (AMD EPYC).", "r²SCAN DFPT permittivity and Born charges with their ground state (34 atoms, 36 k-points, further k-points of its own for the field's response): 34 s on 4 vCPUs (Intel Xeon 6975P-C).", "r²SCAN+rVV10 single point with band energies, 4 runs (34 atoms, 36 k-points): from 6 s (bands at 17 k-points) to 23 s (bands at 105 k-points) on 16 vCPUs, summing to 64 s.", "Together these used 1.9 vCPU-hours."]}}